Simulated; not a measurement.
{"title": "On fluorinated monoclinic HfO₂(-111), with 18.3 F per nm², one Hf atom takes 1 OCH₃ in exchange for the surface's halide", "sort": "ligand exchange", "process": "A model of a step in thermal atomic layer etching. Materials and reagents are varied systematically, so this pair needn't be a known or workable etch.", "surface": "fluorinated monoclinic HfO₂(-111), with 18.3 F per nm². The reacting atom is one of the top Hf atoms, chosen for its bonds to F. As prepared it has 5 F and 3 O as neighbours, of which 1 F is terminal. But the starting surface here is a rebuilt form that a search found, 1.19 eV below the prepared one in r²SCAN+rVV10, in which the Hf atom has already come out onto the surface, 6.3 Å from its site, and has 6 F as neighbours. An O and an F have also traded sites 8 Å from that atom, which gives 0.2 eV of that gain.", "notation": "Each energy is that of its equation's right side less the left, so it's negative where energy is released. What isn't in square brackets is a gas.", "series": [{"series": "On fluorides and fluorinated surfaces, a metal atom takes 1 OCH₃ in exchange for the surface's halide", "what_changes": "the surface", "here": "fluorinated monoclinic HfO₂(-111), with 18.3 F per nm²"}, {"series": "On surfaces of HfO₂ that end in a halide, a metal atom takes 1 OCH₃ in exchange for the surface's halide", "what_changes": "the face or the site", "here": "fluorinated monoclinic HfO₂(-111), with 18.3 F per nm²"}, {"series": "On fluorinated monoclinic HfO₂(-111), with 18.3 F per nm², one Hf atom takes 1 of an anionic ligand in exchange for the surface's halide", "what_changes": "the ligand", "here": "OCH₃"}, {"series": "On fluorinated monoclinic HfO₂(-111), with 18.3 F per nm², one Hf atom takes one OCH₃ after another", "what_changes": "their number", "here": 1}], "method": {"slab": "The slab was cut from the bulk crystal, with 3 trilayers, of which the lowest is held. Some of the top layer's O were each exchanged for two F, at places that were sought with the learned potential PET-MAD and ranked in r²SCAN+rVV10. That layer is an oxyfluoride, with about a quarter of the F below the surface. Its back has the same ending, which is held too. For this record DFT relaxed all but the 48 held atoms of the slab's 132 (Hf₃₆O₄₈F₄₈), in a periodic cell of 11.87 by 12.09 Å at 114° (1.31 nm²) that is 30 Å high.", "dft": "Plane-wave PAW DFT in our DFT code, with a cutoff of 570 eV (around which the plane waves fade out), the Γ point alone, Gaussian smearing of 0.02 eV and a dipole correction. Each gas is one molecule in a box, at the same cutoff. Structures were converged on r²SCAN+rVV10's own forces, to 0.03 eV/Å unless a doubt says otherwise, by our optimiser, in which a learned potential only chooses the next point. Each energy is then a single point with a search for lower electronic states, magnetic ones included. The values in HSE06-D3(BJ), rev-vdW-DF2, RPBE and ωB97M-V are such single points on r²SCAN+rVV10's structures, and not those methods' own minima or saddles. RPBE has no dispersion term, so can put a state that dispersion binds, as it does a large adsorbed molecule, far too high.", "search": "Each changed surface was searched with the potential PET-MAD-S 1.6, learned from r²SCAN without spin, with D3(BJ) added, in 528 to 816 relaxations from random starts, short hot dynamics, ligands placed anew and hops of anions. Only forms in which every ligand is whole and bonded to the reacting atom, and no other metal atom has moved by over 1.6 Å, were counted. Those counts include a deeper search, from new starts and with more moves of anions, for the starting surface, the surface with 1 OCH₃ on its Hf atom and 1 F fewer and the surface without its Hf atom and 4 F. The prepared surface stays the start unless DFT puts another form over 0.1 eV lower. For the surface with 1 OCH₃ on its Hf atom and 1 F fewer, DFT also relaxed a form that was found from another start, or on the matching slab of Zr. A further search began from a form of the state before that DFT had relaxed. More starts were then made from these states' forms and their relatives' (with other ligands, or more or fewer, on this slab or a like one), and most were first relaxed and ranked with a second learned potential. Such a start led DFT to the given form of [the starting surface], [the surface with 1 OCH₃ on its Hf atom and 1 F fewer] and [the surface without its Hf atom and 4 F]. This record's counts and times leave out that ranking, and the starts that weren't kept. Molecules' shapes and spins were searched with the learned potential OrbMol-v2. DFT relaxed the lowest one or few of each, and its own lowest is given. A lower form may exist."}, "known_errors": ["This sort missed our check against the temperatures at which chlorosilanes and TiCl₄ begin to etch fluoride powders, which tests only an order. Over 17 cases, the energy of an atom's whole removal from one flat face in r²SCAN+rVV10 put 28 of 38 like pairs (74%) in the measured order, where the mark was 75% and chance gives 50%. Those cases rest on seven slabs, and no other ligand or sort of surface was tested.", "A search with twice the effort and another seed led DFT to a form of one of the changed surfaces over 0.1 eV lower in 11 of 46 repeated cases (by up to 1.33 eV). Those repeats were made without any deeper search. On halides, slabs with 1.5 to 2.1 times the atoms changed 12 cases' energies by 0.076 eV on average (2.1% of their mean size), and by at most 0.22. VASP, on the same structures and where it found the same total moments, changed 26 cases' energies by 0.035 eV on average (1.3% of their mean size), and by at most 0.18. A finer k-mesh changed 24 cases' energies by 0.007 eV on average (0.2% of their mean size), and by at most 0.08.", "With two or more ligands on the atom, one search alone can miss a far lower form. ", "Molecules and crystals passed our check of the changes between like cases, against measured or tabulated enthalpies, which include the vibrations that these energies lack. r²SCAN+rVV10's mean errors, with their shares of the enthalpies' mean size, were 0.17 eV (5%) for 19 sublimations of halides, 0.10 eV (9%) for 13 gaseous dimers and adducts, 0.31 eV (33%) for 9 gas reactions that each exchange two to four F for Cl (half of it from InF₃ alone) and 0.33 eV (35%) for 4 reactions that form gaseous acetylacetonates. In the first two groups its values mostly lie above the enthalpies. On r²SCAN+rVV10's structures the four shares were 4, 8, 50 and 52% in HSE06-D3(BJ); 11, 10, 39 and 46% in rev-vdW-DF2; 43, 42, 41 and 53% in RPBE; 4, 5, 35 and 24% in ωB97M-V.", "Energies are electronic ones, extrapolated to no smearing, with no zero-point, thermal or entropy terms and no spin–orbit coupling. They hold for this slab and coverage, and the slab's size wasn't varied for this case.", "These are differences between minima. No barrier was calculated, nor any decomposition of the ligands, and each gas is the one written molecule, though some would condense or form larger ones."], "doubts": ["Some of these results are doubtful; see the notes after them."], "values": [{"quantity": "energy to take up the last ligand from its acid", "definition": "[the starting surface] + CH₃OH → [the surface with 1 OCH₃ on its Hf atom and 1 F fewer] + HF", "eV": {"r²SCAN+rVV10": 0.0, "HSE06-D3(BJ)": 0.17, "rev-vdW-DF2": 0.33, "ωB97M-V": -0.06}}, {"quantity": "energy for the atom to leave with its ligands", "definition": "[the surface with 1 OCH₃ on its Hf atom and 1 F fewer] → [the surface without its Hf atom and 4 F] + HfF₃(OCH₃)", "eV": {"r²SCAN+rVV10": 3.14, "HSE06-D3(BJ)": 2.73, "rev-vdW-DF2": 2.19, "ωB97M-V": 3.26}}, {"quantity": "energy for the atom to leave as its plain halide", "definition": "[the starting surface] → [the surface without its Hf atom and 4 F] + HfF₄", "eV": {"r²SCAN+rVV10": 2.78, "HSE06-D3(BJ)": 2.59, "rev-vdW-DF2": 2.19, "RPBE": 1.03, "ωB97M-V": 2.87}, "agreement": "The 4 methods with dispersion agree on the sign, and span 0.68 eV, or 24% of r²SCAN+rVV10's value. RPBE, without dispersion, has the same sign as r²SCAN+rVV10."}, {"quantity": "energy of the whole removal from this site", "definition": "[the starting surface] + CH₃OH → [the surface without its Hf atom and 4 F] + HfF₃(OCH₃) + HF", "eV": {"r²SCAN+rVV10": 3.14, "HSE06-D3(BJ)": 2.9, "rev-vdW-DF2": 2.52, "RPBE": 1.44, "ωB97M-V": 3.2}, "agreement": "The 4 methods with dispersion agree on the sign, and span 0.68 eV, or 22% of r²SCAN+rVV10's value. RPBE, without dispersion, has the same sign as r²SCAN+rVV10."}, {"quantity": "energy to take up the last ligand from another reagent", "definition": "[the starting surface] + Si(CH₃)₃(OCH₃) → [the surface with 1 OCH₃ on its Hf atom and 1 F fewer] + SiF(CH₃)₃", "eV": {"r²SCAN+rVV10": -0.55, "HSE06-D3(BJ)": -0.34, "rev-vdW-DF2": -0.17, "ωB97M-V": -0.58}}, {"quantity": "energy of the whole removal from this site by that reagent", "definition": "[the starting surface] + Si(CH₃)₃(OCH₃) → [the surface without its Hf atom and 4 F] + HfF₃(OCH₃) + SiF(CH₃)₃", "eV": {"r²SCAN+rVV10": 2.59, "HSE06-D3(BJ)": 2.39, "rev-vdW-DF2": 2.02, "RPBE": 0.83, "ωB97M-V": 2.68}, "agreement": "The 4 methods with dispersion agree on the sign, and span 0.66 eV, or 25% of r²SCAN+rVV10's value. RPBE, without dispersion, has the same sign as r²SCAN+rVV10."}], "notes": ["With 1 OCH₃, 1 of the surface's own O has changed site. That state's energy includes this, on which the methods can differ much.", "With 1 OCH₃, the Hf atom has moved 6.5 Å from its place in the rebuilt surface."], "states": {"about": "All of these are r²SCAN+rVV10's, unless a key names another method. An atom's number is its place in the cell, and a bonded neighbour is any atom within about 1.3 times the sum of the covalent radii. A slab's gap and edges are those of the whole thin slab at its k-points, surface states and underside included, so they aren't the material's own. Where a molecule has no bound empty level, its LUMO is a state of its box. The dipole is the whole cell's, and is positive where its positive end is on top. Numbers differ from state to state. Positions are those of the reacting atom, its ligands and their bonded neighbours, or of the atoms around a vacancy, with the vacuum along +z.", "each": [{"state": "the starting surface", "formula": "Hf₃₆O₄₈F₄₈", "other_starts_relaxed_by_dft_lie_higher_by_eV": [0.22, 0.35, 0.62, 0.67, 0.68, 0.76, 0.77, 0.9, 1.19], "bonded_neighbours_Å": {"Hf112": "F127 1.88, F131 1.89, F95 1.89, F125 2.19, F130 2.20, F128 2.22"}, "bonds_that_tie_it_to_the_surface_Å": {"Hf112": [2.19, 2.2, 2.22]}, "bader_charges_e": {"Hf112": 2.85}, "gap_eV": {"r²SCAN+rVV10": 5.09, "HSE06-D3(BJ)": 6.27}, "band_edges_from_the_vacuum_eV": {"r²SCAN+rVV10": {"highest_filled": -9.91, "lowest_empty": -4.83}, "HSE06-D3(BJ)": {"highest_filled": -10.78, "lowest_empty": -4.51}}, "dipole_e_Å": -0.24, "positions_Å": "F95 0.26 -3.77 18.75; Hf112 -0.50 -2.18 18.07; F125 -1.22 -0.74 16.59; F127 -1.98 -1.86 19.19; F128 0.85 -2.43 16.33; F130 -1.84 -3.41 16.84; F131 0.70 -0.86 18.68"}, {"state": "the surface with 1 OCH₃ on its Hf atom and 1 F fewer", "formula": "Hf₃₆CH₃O₄₉F₄₇", "other_starts_relaxed_by_dft_lie_higher_by_eV": [0.09, 0.23, 0.48, 0.5, 0.56, 0.71, 1.0, 1.0, 1.05, 1.06], "bonded_neighbours_Å": {"Hf111": "F123 1.88, F131 2.01, F126 2.01, F121 2.11, O132 2.02, O108 2.29"}, "bonds_that_tie_it_to_the_surface_Å": {"Hf111": [2.01, 2.01, 2.11, 2.29]}, "ligands'_bonds_to_metal_atoms_Å": ["OCH₃: O132–Hf102 2.20, O132–Hf111 2.02"], "rise_from_its_starting_place_Å": -0.85, "bader_charges_e": {"Hf111": 2.81, "O132": -1.23, "sum over the ligands": -0.6}, "gap_eV": {"r²SCAN+rVV10": 5.09, "HSE06-D3(BJ)": 6.28}, "band_edges_from_the_vacuum_eV": {"r²SCAN+rVV10": {"highest_filled": -8.97, "lowest_empty": -3.88}, "HSE06-D3(BJ)": {"highest_filled": -9.86, "lowest_empty": -3.57}}, "dipole_e_Å": 0.43, "positions_Å": "Hf102 -7.35 3.37 14.63; O108 -6.18 1.47 14.99; Hf111 -5.72 1.68 17.22; F121 -4.29 2.95 16.35; F123 -5.46 1.83 19.08; F126 -4.24 0.59 16.40; F131 -7.17 0.30 17.06; O132 -6.93 3.25 16.79; C133 -7.25 4.27 17.79; H134 -6.55 5.10 17.69; H135 -8.27 4.60 17.62; H136 -7.17 3.82 18.78"}, {"state": "CH₃OH", "formula": "CH₄O", "bonded_neighbours_Å": {"H1": "O2 0.96"}, "bader_charges_e": {"H1": 0.56, "O2": -1.11}}, {"state": "HF", "formula": "HF", "bonded_neighbours_Å": {"H1": "F2 0.92"}, "bader_charges_e": {"H1": 0.72, "F2": -0.72}}, {"state": "the surface without its Hf atom and 4 F", "formula": "Hf₃₅O₄₈F₄₄", "other_starts_relaxed_by_dft_lie_higher_by_eV": [0.29, 0.35, 0.35, 0.69, 0.93, 1.0, 1.0, 1.02, 1.18], "bonded_neighbours_Å": {"F124": "Hf105 1.89", "F126": "Hf111 1.89", "F121": "Hf103 1.89", "Hf105": "F124 1.89, F100 2.22, O93 2.11, O110 2.14, O88 2.18, O86 2.21, O80 2.23", "F123": "Hf106 1.90", "Hf112": "F127 1.87, F116 2.10, F99 2.22, F113 2.43, O85 2.05, O110 2.12, O88 2.14", "Hf106": "F123 1.90, F119 2.18, O89 2.10, O108 2.12, O85 2.14, O91 2.23, O79 2.27"}, "gap_eV": {"r²SCAN+rVV10": 5.04, "HSE06-D3(BJ)": 6.23}, "dipole_e_Å": -0.01, "positions_Å": "Hf105 -3.50 9.35 14.50; Hf106 2.61 13.06 14.53; Hf112 -0.61 10.79 15.18; F121 -6.46 10.78 16.63; F123 2.82 12.85 16.41; F124 -3.72 9.42 16.38; F126 -7.11 7.24 16.94"}, {"state": "HfF₃(OCH₃)", "formula": "HfCH₃OF₃", "bonded_neighbours_Å": {"Hf1": "O5 1.88, F4 1.90, F2 1.90, F3 1.90"}, "bader_charges_e": {"Hf1": 2.74, "F2": -0.71, "F3": -0.71, "F4": -0.71, "O5": -1.25}, "homo_lumo_gap_eV": {"r²SCAN+rVV10": 7.13, "HSE06-D3(BJ)": 7.78}, "positions_Å": "Hf1 8.23 7.64 9.04; F2 8.88 6.08 8.16; F3 6.36 7.49 9.30; F4 9.09 7.81 10.72; O5 8.60 9.15 7.99; C6 8.89 10.29 7.21; H7 9.36 9.99 6.28; H8 7.96 10.83 6.98; H9 9.56 10.95 7.76"}, {"state": "HfF₄", "formula": "HfF₄", "bonded_neighbours_Å": {"Hf1": "F5 1.89, F2 1.89, F4 1.89, F3 1.89"}, "bader_charges_e": {"Hf1": 2.78, "F5": -0.69}}, {"state": "Si(CH₃)₃(OCH₃)", "formula": "SiC₄H₁₂O", "bonded_neighbours_Å": {"Si1": "O14 1.65, C6 1.86, C10 1.87, C2 1.87"}, "bader_charges_e": {"Si1": 3.05, "C10": -0.73, "O14": -1.42}}, {"state": "SiF(CH₃)₃", "formula": "SiC₃H₉F", "bonded_neighbours_Å": {"Si1": "F2 1.61, C11 1.86, C3 1.86, C7 1.86"}, "bader_charges_e": {"Si1": 3.06, "F2": -0.88, "C11": -0.75}}]}, "notes_on_the_results": {"doubts": ["In the surface with 1 OCH₃ on its Hf atom and 1 F fewer, 3 atoms that lay over 6 Å from the site have moved by over 0.9 Å, so its energy includes a wider rearrangement, and may depend on the cell."]}, "run_times": ["r²SCAN+rVV10 relaxation in our DFT code, with the learned potential PET-MAD choosing the steps, 37 runs (127 to 136 atoms): 49 to 262 s each on 16 vCPUs (AMD EPYC, AMD EPYC 9755, Intel Xeon).", "r²SCAN+rVV10 single point in our DFT code, with a search for lower electronic states, 37 runs (127 to 136 atoms): 107 to 451 s each on 16 vCPUs (AMD EPYC, AMD EPYC 9755, Intel Xeon).", "search for low forms with the learned potential PET-MAD and D3(BJ), 9 runs (127 to 136 atoms): 1,210 to 7,821 s each on 16 vCPUs (AMD EPYC, Intel Xeon).", "search for low forms with the learned potential PET-MAD and D3(BJ), 2 runs (132 atoms): 2,645 to 3,143 s each on 32 vCPUs (AMD EPYC).", "rev-vdW-DF2 single point in our DFT code, with a search for lower electronic states, 4 runs (127 to 136 atoms): 71 to 178 s each on 16 vCPUs (AMD EPYC, AMD EPYC 9755).", "RPBE single point in our DFT code, with a search for lower electronic states, 4 runs (127 to 136 atoms): 51 to 200 s each on 16 vCPUs (AMD EPYC, AMD EPYC 9755).", "HSE06-D3(BJ) single point in our DFT code, with a search for lower electronic states, 4 runs (127 to 136 atoms): 23 to 29 s each on one H100.", "ωB97M-V single point in our DFT code, with a search for lower electronic states, 4 runs (127 to 136 atoms): 56 to 76 s each on one H100.", "search for a molecule's low forms with the learned potential OrbMol-v2, 6 runs (2 to 18 atoms): 9 to 34 s each on 8 vCPUs (AMD EPYC, Intel Xeon).", "r²SCAN+rVV10 relaxation of a molecule in our DFT code, with the learned potential OrbMol-v2 choosing the steps, 6 runs (2 to 18 atoms): 12 to 27 s each on 16 vCPUs (AMD EPYC).", "r²SCAN+rVV10 single point of a molecule in our DFT code, with a search for lower electronic states, 6 runs (2 to 18 atoms): 32 to 66 s each on 8 vCPUs (AMD EPYC).", "rev-vdW-DF2 single point of a molecule in our DFT code, with a search for lower electronic states, 6 runs (2 to 18 atoms): 18 to 58 s each on 8 vCPUs (AMD EPYC).", "RPBE single point of a molecule in our DFT code, with a search for lower electronic states, 6 runs (2 to 18 atoms): 9 to 42 s each on 8 vCPUs (AMD EPYC).", "HSE06-D3(BJ) single point of a molecule in our DFT code, with a search for lower electronic states, 3 runs (2 to 14 atoms): 19 to 38 s each on 8 vCPUs (AMD EPYC).", "ωB97M-V single point of a molecule in our DFT code, with a search for lower electronic states, 2 runs (2 to 6 atoms): 66 to 80 s each on 8 vCPUs (AMD EPYC).", "HSE06-D3(BJ) single point of a molecule in our DFT code, with a search for lower electronic states, 3 runs (5 to 18 atoms): 9 to 11 s each on one H200.", "ωB97M-V single point of a molecule in our DFT code, with a search for lower electronic states, 3 runs (9 to 18 atoms): 18 to 20 s each on one H200.", "ωB97M-V single point of a molecule in our DFT code, with a search for lower electronic states (5 atoms): 17 s on one H100.", "a run of our DFT code that needed more memory (14 atoms): 55 s on 8 vCPUs (AMD EPYC)."]}